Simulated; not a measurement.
{"material": "amorphous Ge₂₆Se₃₈Te₃₆", "family": "selector and phase-change alloys", "design": {"base": "Ge", "second": "Te", "second_percent": 36, "third": "Se", "third_percent": 38, "fourth": null, "fourth_percent": 0}, "nominal_atomic_percent": {"Ge": 26.0, "Se": 38.0, "Te": 36.0}, "method": "One cell of this glass, which learned potentials quenched from the melt and DFT then relaxed. One cell's values scatter about the glass's. The melts were cooled under a load, which was chosen to bring six trial glasses near their measured densities. So fast a quench leaves more disorder than a real glass has, and the composition may really crystallise or unmix. VASP then calculated the cells in r²SCAN+rVV10 at one k-point, without spin. A learned potential proposes how the ions follow a strain or a field, and directions in which it slides are pinned. That can leave one cell's modulus a fifth too high. The moduli are Voigt's averages, an upper bound. Neighbours are counted within 0.4 Å of the sum of their covalent radii but not across four-membered rings, and their means are over the atoms. The mean bond length averages each kind of bond's median. The formation energy is from the elements' crystals and molecules, with no correction. The electrons' responses are plain r²SCAN's. The spectrum is of independent electrons on a finer mesh, with the empty bands raised by HSE06's shift. Tauc's line is fitted where α is 100,000 to 400,000 per cm. The index is at 1550 nm, from that spectrum alone. The index leaves out the defects' absorption, below the Tauc gap or under 0.25 eV in r²SCAN. A nearly gapless cell's index can be a fifth from the others'.", "check_against_measurements": {"summary": "Against measurements on chalcogenide films and glasses, this method's mean error, and its root-mean-square error in a change, were: density 3% low and 4% (32 cases, and 1 with no value); Young's modulus 14% low and 20% (32 cases); index 7% high and 11% (18 cases); dielectric constant κ 4% high and 24% (8 cases, and 2 with no value); Tauc gap 22% low and 29% (27 cases). Over amorphous materials of all sorts, they were 1% high and 2% for 50 bond lengths, and 1% high and 13% for 53 coordination numbers. Between like materials the Tauc gap did no better than predicting no change. There were too few cases to judge dielectric constant κ. No formation energy or thermal conductivity was compared.", "properties": {"density": {"bar": "met", "least_change_taken_as_resolved": "10%"}, "Young's modulus": {"bar": "missed, with an error in a change of 20%, against a bar of 13% and 44% for predicting no change", "least_change_taken_as_resolved": "22%"}, "refractive index": {"bar": "missed, with an error in a change of 11%, against a bar of 3.5% and 22% for predicting no change", "least_change_taken_as_resolved": "13%"}, "mean bond length": {"bar": "missed, with an error in a change of 2.7% among films, against a bar of 2% and 22% for predicting no change", "least_change_taken_as_resolved": "4%"}, "mean coordination number": {"bar": "missed, with an error in a change of 13% (15% among films), against a bar of 10% and 69% for predicting no change", "least_change_taken_as_resolved": "17%"}}, "failed": {"Tauc gap, between like materials": "an error in a change of 29%, against a bar of 9% and 24% for predicting no change"}}, "atoms_in_the_cell": {"Ge": 26, "Se": 38, "Te": 36}, "density_g_per_cm3": 4.722, "youngs_modulus_gpa": 17.314, "mean_coordination": 2.6, "mean_bond_length_angstrom": 2.534, "formation_energy_ev_per_atom": -0.073, "static_dielectric_constant": 16.483, "refractive_index": 3.159, "tauc_gap_ev": 0.99, "bulk_modulus_gpa": 13.493, "shear_modulus_gpa": 6.731, "electronic_dielectric_constant": 9.869, "hse06_gap_between_levels_at_gamma_ev": 1.143, "failures": [], "structure_from_the_learned_potential": {"cubic_cell_side_angstrom": 14.887, "positions_angstrom": {"Ge": [[0.398, 4.577, 8.44], [3.619, 3.408, 7.92], [0.687, 8.824, 3.319], [13.593, 14.662, 10.911], [11.628, 5.499, 1.338], [14.743, 7.094, 0.292], [4.144, 11.981, 7.578], [7.245, 13.356, 3.203], [13.181, 14.807, 3.616], [2.727, 8.954, 13.748], [13.775, 11.064, 11.533], [0.168, 13.804, 7.49], [13.244, 6.387, 4.978], [14.125, 5.572, 11.99], [1.953, 13.051, 10.969], [8.058, 12.169, 5.92], [0.718, 12.176, 4.015], [10.56, 14.267, 2.073], [1.395, 8.5, 6.852], [5.069, 8.148, 0.693], [5.643, 2.273, 1.51], [10.681, 4.828, 12.709], [12.376, 3.143, 9.948], [5.019, 6.9, 6.784], [5.436, 10.095, 11.568], [11.181, 13.07, 12.976]], "Se": [[7.252, 8.954, 0.033], [11.99, 6.596, 11.857], [13.022, 12.583, 9.848], [12.464, 7.601, 0.636], [2.981, 12.368, 4.772], [0.392, 10.845, 2.094], [13.395, 8.63, 4.21], [3.736, 14.475, 7.915], [11.581, 3.731, 14.6], [3.584, 8.236, 8.104], [4.191, 13.395, 11.818], [1.324, 6.898, 2.106], [0.561, 14.373, 3.036], [4.001, 6.97, 13.751], [0.35, 8.996, 13.871], [1.528, 2.391, 7.569], [12.224, 1.039, 1.725], [12.819, 4.506, 8.082], [3.759, 4.993, 6.118], [2.536, 9.062, 4.74], [6.298, 13.666, 5.381], [8.633, 5.876, 13.329], [8.605, 0.435, 3.003], [12.076, 10.864, 13.166], [10.247, 3.223, 11.016], [14.269, 3.293, 11.358], [12.756, 14.846, 13.128], [11.718, 12.951, 3.686], [1.024, 0.35, 10.818], [8.534, 11.404, 3.698], [0.693, 12.031, 12.729], [0.282, 5.083, 14.064], [12.477, 0.919, 9.172], [5.799, 13.034, 1.426], [13.326, 1.177, 5.617], [9.914, 13.112, 7.08], [3.595, 10.028, 0.769], [3.103, 9.804, 11.558]], "Te": [[5.527, 1.678, 7.298], [14.015, 11.817, 5.986], [10.918, 2.101, 5.339], [7.105, 3.838, 13.136], [4.007, 4.34, 10.334], [0.718, 5.847, 5.992], [9.412, 0.72, 7.243], [7.956, 2.212, 0.365], [10.858, 6.458, 6.085], [6.856, 1.047, 10.106], [7.108, 10.262, 7.476], [9.033, 9.372, 10.98], [13.044, 4.422, 3.205], [6.683, 11.074, 13.655], [4.374, 1.729, 11.19], [6.132, 7.925, 4.636], [7.087, 6.156, 8.26], [9.598, 13.316, 10.92], [2.263, 14.73, 5.736], [5.547, 3.3, 3.899], [3.918, 3.863, 0.386], [6.674, 7.937, 10.889], [8.229, 4.111, 4.445], [9.94, 7.902, 3.941], [0.697, 7.113, 10.426], [5.682, 12.212, 9.997], [9.557, 12.903, 0.109], [1.679, 11.702, 8.69], [9.171, 6.186, 1.932], [2.543, 2.843, 2.561], [9.647, 9.412, 8.324], [5.186, 6.269, 2.564], [13.738, 9.022, 9.883], [7.734, 3.689, 7.169], [7.853, 14.75, 12.511], [4.14, 0.163, 1.99]]}}, "structure_relaxed_by_dft": {"cubic_cell_side_angstrom": 14.94, "positions_angstrom": {"Ge": [[0.311, 4.508, 8.516], [3.667, 3.371, 7.88], [0.671, 8.839, 3.337], [13.631, 14.61, 10.974], [11.599, 5.527, 1.291], [14.778, 7.104, 0.277], [4.073, 11.94, 7.403], [7.319, 13.37, 3.236], [13.26, 14.922, 3.597], [2.734, 9.035, 13.764], [13.93, 11.004, 11.699], [0.118, 13.916, 7.499], [13.169, 6.43, 5.026], [14.084, 5.513, 12.062], [1.948, 13.047, 10.918], [8.275, 12.179, 5.931], [0.692, 12.253, 3.971], [10.59, 14.325, 2.131], [1.248, 8.559, 6.84], [5.033, 8.485, 0.855], [5.725, 2.277, 1.564], [10.655, 4.799, 12.749], [12.358, 3.04, 10.007], [4.943, 7.002, 6.937], [5.366, 9.979, 11.461], [11.35, 13.034, 13.193]], "Se": [[7.24, 9.127, 0.006], [11.973, 6.575, 11.881], [13.073, 12.49, 9.997], [12.5, 7.633, 0.631], [2.954, 12.461, 4.726], [0.356, 10.862, 2.104], [13.462, 8.688, 4.317], [3.758, 14.477, 7.84], [11.627, 3.733, 14.625], [3.423, 8.368, 8.146], [4.21, 13.32, 11.68], [1.292, 6.92, 2.113], [0.568, 14.429, 2.956], [3.987, 7.088, 14.066], [0.339, 8.994, 13.891], [1.575, 2.357, 7.45], [12.235, 1.046, 1.698], [12.811, 4.373, 8.11], [3.649, 5.117, 6.223], [2.52, 9.0, 4.774], [6.394, 13.57, 5.439], [8.572, 5.764, 13.417], [8.633, 0.432, 3.069], [12.292, 10.873, 13.422], [10.22, 3.18, 11.065], [14.212, 3.208, 11.467], [12.881, 14.85, 13.228], [11.804, 13.045, 3.738], [0.994, 0.296, 10.749], [8.743, 11.497, 3.665], [0.785, 12.115, 12.783], [0.233, 5.061, 14.133], [12.355, 0.763, 9.308], [5.84, 13.123, 1.471], [13.424, 1.296, 5.546], [10.029, 13.278, 7.133], [3.576, 10.402, 0.548], [3.024, 9.688, 11.483]], "Te": [[5.602, 1.687, 7.189], [14.027, 11.952, 5.951], [10.959, 2.253, 5.209], [7.115, 3.672, 13.1], [4.061, 4.192, 10.341], [0.559, 5.817, 6.093], [9.459, 0.828, 7.114], [7.975, 2.07, 0.266], [10.774, 6.707, 6.073], [6.902, 0.939, 10.013], [7.544, 10.098, 7.361], [8.808, 10.322, 11.158], [12.975, 4.475, 3.227], [6.612, 11.127, 13.535], [4.397, 1.561, 11.091], [6.401, 7.737, 4.834], [6.959, 6.279, 8.526], [9.805, 13.189, 11.038], [2.211, 14.817, 5.784], [5.611, 3.542, 3.896], [3.999, 3.728, 0.295], [6.853, 7.94, 11.052], [8.394, 4.149, 4.558], [9.966, 7.994, 3.795], [0.703, 6.962, 10.515], [5.66, 12.116, 9.881], [9.566, 13.01, 0.127], [1.61, 11.776, 8.631], [9.13, 6.168, 1.887], [2.773, 2.991, 2.697], [9.93, 9.679, 8.665], [5.215, 6.504, 2.666], [13.981, 9.018, 9.942], [7.69, 3.753, 7.237], [8.006, 14.781, 12.467], [4.268, 0.192, 2.26]]}}, "run_times": ["melt and quench on a learned NEP in LAMMPS, and an anneal on PET-MAD-S 1.6, 6 runs (100 atoms): 709 to 815 s each on 4 vCPUs (Intel Xeon).", "r²SCAN+rVV10 relaxation in VASP, 6 runs (100 atoms): 393 to 2,491 s each on 16 vCPUs (AMD EPYC, Intel Xeon).", "r²SCAN response to a field in VASP, 3 runs (100 atoms): 2,016 to 7,614 s each on 16 vCPUs (AMD EPYC, Intel Xeon).", "r²SCAN+rVV10 force constants in VASP, 3 runs (100 atoms): 587 to 765 s each on 16 vCPUs (Intel Xeon).", "r²SCAN+rVV10 elastic constants in VASP, 6 runs (100 atoms): 893 to 1,590 s each on 16 vCPUs (AMD EPYC).", "HSE06 levels in VASP, 4 runs (100 atoms): 153 to 270 s each on 16 vCPUs (AMD EPYC, Intel Xeon).", "r²SCAN optical spectrum in VASP, 4 runs (100 atoms): 641 to 895 s each on 16 vCPUs (AMD EPYC, Intel Xeon).", "r²SCAN response to a field in VASP, with no result: 5,941 s on 16 vCPUs (AMD EPYC)."]}